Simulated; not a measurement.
{"formula": "Ag2RuO4", "space_group": "Pnma", "property": "band gap", "method": {"name": "HSE06, without phonons or spin–orbit coupling", "program": "dft", "known_error": "In our one test on a magnet of a 4d or 5d metal HSE06's gap was about 2 eV wider than the measured one, and in 44 magnetic insulators of 3d metals it missed by 0.7 eV on average."}, "notes": ["HSE06's band edges were sought on its k-mesh, at points where the ground state's bands lie at or near their edges, and where its own levels pointed to a narrower gap. So a place that symmetry doesn't fix is usually taken from those bands, and is only rough.", "An atomic sphere holds only a third to three quarters of a 4d or 5d ion's spin.", "Coordinates of k are in the reciprocal axes of the conventional cell.", "The remaining notes are on the crystal's structure and ground state.", "r²SCAN can choose the wrong magnetic order, or give one to a crystal that really has none."], "caution": "The crystal's structure or ground state is in some doubt; see the notes after the results.", "values": {"band_gap_eV": 1.75, "gap_type": "indirect, but nearly direct", "valence_top_at": "near k = (0, 0, 0.29)", "conduction_bottom_at": "Γ", "least_direct_gap_eV": 1.77, "least_direct_gap_at": "near k = (0, 0, 0.23)", "sizes_of_the_largest_moments_within_atomic_spheres_μB": {"Ru": 0.83, "O": 0.21}}, "structure": {"cell": {"a": 7.074, "b": 9.338, "c": 5.492}, "sites": [["Ag", "8d", 0.0372, 0.0764, 0.2237], ["Ru", "4c", 0.2543, 0.25, 0.7527], ["O", "4c", 0.0032, 0.25, 0.9185], ["O", "4c", 0.3531, 0.25, 0.0475], ["O", "8d", 0.2049, 0.0804, 0.6141]], "relaxed_in": "r²SCAN", "starting_structure": "a calculated one from the Open Quantum Materials Database"}, "ground_state": {"method": "r²SCAN", "program": "dft", "energy_above_hull_meV_per_atom": 0, "band_gap_eV": 0.61, "magnetic_order": "antiferromagnetic"}, "notes_on_the_results": {"notes": ["The remaining notes are on the crystal's structure and ground state.", "The ground state leaves out spin–orbit coupling, which is strong on Ru, and can change or remove the moments, and with them the order and any gap."]}, "run_times": {"this_property": ["HSE06 single point with band energies (28 atoms, 24 k-points, bands at 6 k-points, spin-polarised): 2.4 min on 16 vCPUs (Intel Xeon)."]}}